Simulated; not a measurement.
{"formula": "Ho12Pt7In", "space_group": "I4/mcm", "property": "electric field gradients and quadrupole couplings", "method": {"name": "r²SCAN", "program": "our DFT code", "known_error": "These runs use's own PAW data, which differ from the ground state's."}, "notes": ["The gradients are for atoms at rest. Vzz is the tensor's principal value of largest size. A coupling is the size of eQVzz/h, for the isotope's tabulated quadrupole moment Q (Stone, IAEA, INDC(NDS)-0833, 2021). A site's number counts its element's sites in the structure's order.", "Spin–orbit coupling is left out, which can move the gradients at and beside Pt and In. In our tests it moved some heavy elements' by next to nothing, and Bi's in Bi₂Se₃ by over half.", "In our tests on five metals of lanthanides with 4f in the core, each relaxed in both codes, our DFT code's and VASP's gradients at atoms other than the lanthanide and Pt differed by up to a quarter, and small ones and their asymmetries by more.", "Any hyperfine field from the 4f moments of Ho is left out.", "The remaining notes are on the crystal's structure and ground state.", "Ho is calculated as trivalent, with its 4f electrons held in the core, so their moment and levels are left out. Its PAW file is pslibrary's, regenerated with an added f projector that was set by agreement with VASP.", "The ground state's values with spin–orbit coupling are our DFT code's without it, plus the changes that VASP finds in r²SCAN, since our DFT code can't add it with our PAW files that hold 4f electrons in the core."], "caution": "Some of these results are doubtful; see the notes after them.", "values": {"sites": {"Ho1": {"Vzz_1e21_V_per_m2": null}, "Ho2": {"Vzz_1e21_V_per_m2": null}, "Ho3": {"Vzz_1e21_V_per_m2": null}, "Pt1": {"Vzz_1e21_V_per_m2": -10.5, "asymmetry": 0.0, "Vzz_axis": "along c"}, "Pt2": {"Vzz_1e21_V_per_m2": -9.29, "asymmetry": 0.45, "Vzz_axis": "at right angles to c"}, "Pt3": {"Vzz_1e21_V_per_m2": 24.4, "asymmetry": 0.16, "Vzz_axis": "along c (towards a neighbouring Ho)"}, "In": {"Vzz_1e21_V_per_m2": 8.71, "asymmetry": 0.0, "isotope": "115In", "quadrupole_coupling_size_MHz": 163, "highest_NQR_line_MHz": 27.1}}}, "structure": {"cell": {"a": 11.492, "c": 14.324}, "sites": [["Ho", "8g", 0, 0.5, 0.1342], ["Ho", "8h", 0.1765, 0.6765, 0], ["Ho", "32m", 0.0736, 0.2073, 0.1454], ["Pt", "4a", 0, 0, 0.25], ["Pt", "8h", 0.3726, 0.8726, 0], ["Pt", "16l", 0.1716, 0.6716, 0.1918], ["In", "4c", 0, 0, 0]], "relaxed_in": "r²SCAN", "starting_structure": "a calculated one from the Materials Project"}, "ground_state": {"method": "r²SCAN", "program": "our DFT code", "energy_above_hull_meV_per_atom": null, "magnetic_order_without_4f_moments": "none"}, "notes_on_the_results": {"notes": ["In 10²¹ V/m², Vzz comes out as −15.4 (asymmetry 0.15) at Ho1, −17.2 (asymmetry 0.72) at Ho2 and +7.44 (asymmetry 0.84) at Ho3. That isn't given as a value, since the 4f electrons are frozen as a round shell, which leaves out their own gradient.", "At Pt1, a coarser mesh of k-points changes the gradient by 9%.", "By Löwdin's projections in our DFT code, Pt1's d orbitals hold 8.99 electrons, and dxy + dx²−y² − (dxz + dyz)/2 − dz² is −0.02, with z along the axis of Vzz; Pt2's d orbitals hold 8.99 electrons, and dxy + dx²−y² − (dxz + dyz)/2 − dz² is −0.06, with z along the axis of Vzz; Pt3's d orbitals hold 8.99 electrons, and dxy + dx²−y² − (dxz + dyz)/2 − dz² is +0.03, with z along the axis of Vzz. These counts move charge from anions to cations, so they compare only between sites with like neighbours, and to about 0.03 electron. A positive imbalance makes Vzz more positive, but uneven p orbitals, which aren't counted, often outweigh it.", "The gradient at Pt1, Pt2 and Pt3 is what is left of large parts that cancel.", "At In, a coarser mesh of k-points may change the gradient by up to a quarter, or by 0.04 × 10²¹ V/m² where it is small.", "We haven't compared a gradient at Pt1, Pt2 and Pt3 with measurement, so the known error doesn't cover it.", "Where the asymmetry is near 1, Vzz's sign and axis say little.", "The remaining notes are on the crystal's structure and ground state.", "We don't give the energy above the hull, which is in doubt."]}, "run_times": {"this_property": ["Our DFT code, r²SCAN single point with electric field gradients (40 atoms, 5×5×5 k-mesh): 2.3 min on 4 vCPUs (Intel Xeon).", "Our DFT code, r²SCAN single point with electric field gradients on a coarser k-mesh as a check (40 atoms, 75 k-points): 3.5 min on 4 vCPUs (Intel Xeon).", "Our DFT code, r²SCAN single point (40 atoms, 5×5×5 k-mesh): 2.1 min on 16 vCPUs (Intel Xeon).", "Together these used 56 vCPU-minutes."]}}